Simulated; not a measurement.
{"formula": "Zn2WMoN4", "space_group": "P-6m2", "property": "second-order optical susceptibility", "method": {"name": "r²SCAN perturbation theory to third order, for the electrons at low frequency with the ions held", "program": "The DFT code, with our own scripts for the figures over directions", "known_error": "In our tests on CdTe, ZnGeP₂, GaAs and ZnO, whose gaps in r²SCAN are under 1.5 eV, the largest entries were 1.2, 1.2, 1.35 and 3.2 times those measured with infrared light (ZnO's by Zu et al., arXiv:2304.14532), and a smaller entry was far rougher."}, "notes": ["The response has local fields but no excitons, and keeps r²SCAN's own gap, which is about 0.5 eV on its k-mesh, though a mesh can miss the band edges.", "d is half of χ⁽²⁾, in Voigt's notation with x along a and z along c. Symmetry, and Kleinman's at low frequency, gives the entries that aren't listed, and all change sign in the inverted crystal.", "A powder's d is Kurtz and Perry's root mean square over orientations, which ignores phase matching. The largest d is a size, without its sign.", "A direction in square brackets is a lattice vector's.", "The values leave out spin–orbit coupling."], "caution": "The crystal's structure or ground state is in some doubt; see the notes after the results.", "structure": {"cell": {"a": 2.904, "c": 10.731}, "sites": [["Zn", "2g", 0, 0, 0.2511], ["W", "1c", "1/3", "2/3", 0], ["Mo", "1f", "2/3", "1/3", 0.5], ["N", "2h", "1/3", "2/3", 0.3797], ["N", "2i", "2/3", "1/3", 0.1209]], "relaxed_in": "r²SCAN", "starting_structure": "a calculated one from the Open Quantum Materials Database"}, "values": {"powder_d_pm_per_V": 4.66, "largest_d_with_pump_and_harmonic_polarised_alike_pm_per_V": 6.75, "light_polarised_for_that_d": "along [1 −1 0]", "d_pm_per_V": {"d22": -6.75}, "refractive_indices_for_light_polarised": {"across c": 3.817, "along c": 3.007}, "miller_ratio_pm_per_V": 0.003}, "ground_state": {"method": "r²SCAN", "program": "dft", "energy_above_hull_meV_per_atom": 51, "magnetic_order": "none"}, "notes_on_the_results": {"notes": ["Miller's ratio is the powder's d over the cube of the mean linear susceptibility. The run bounds its own numerical error at 0.03 pm/V in an entry of d.", "The remaining notes are on the crystal's structure and ground state.", "In r²SCAN, a gap as narrow as this crystal's is often half the real one, or less."]}, "run_times": {"this_property": ["r²SCAN DFPT Raman tensors and χ⁽²⁾ with their ground state (8 atoms, 192 k-points, 363-point k-mesh for the density and further k-points of its own for the field's response): 50 s on 16 vCPUs (Intel Xeon)."]}}